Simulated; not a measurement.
{"formula": "Zn2Ge3O8", "space_group": "P4_332", "property": "electric field gradients and quadrupole couplings", "method": {"name": "r²SCAN", "program": "dft", "known_error": "In our tests on 74 crystals, 83 quadrupole couplings of various elements lay typically 10% from the measured ones, and within 25% four times in five, though small ones can be far off."}, "notes": ["The gradients are for atoms at rest. Vzz is the tensor's principal value of largest size. A coupling is the size of eQVzz/h, for the isotope's tabulated quadrupole moment Q (Stone, IAEA, INDC(NDS)-0833, 2021). A site's number counts its element's sites in the structure's order.", "The remaining notes are on the crystal's structure and ground state.", "The gap in r²SCAN is typically 20 to 30% too narrow, by our tests."], "structure": {"cell": {"a": 8.217}, "sites": [["Zn", "8c", 0.0027, 0.0027, 0.0027], ["Ge", "12d", 0.125, 0.3714, 0.8786], ["O", "8c", 0.3877, 0.3877, 0.3877], ["O", "24e", 0.0986, 0.1394, 0.3959]], "relaxed_in": "r²SCAN", "starting_structure": "a calculated one from the Materials Project"}, "values": {"sites": {"Zn": {"Vzz_1e21_V_per_m2": 3.85, "asymmetry": 0.0, "Vzz_axis": "along ⟨111⟩ (towards a neighbouring O)", "isotope": "67Zn", "quadrupole_coupling_size_MHz": 11.3, "highest_NQR_line_MHz": 3.4}, "Ge": {"Vzz_1e21_V_per_m2": -3.42, "asymmetry": 0.57, "isotope": "73Ge", "quadrupole_coupling_size_MHz": 16.2, "highest_NQR_line_MHz": 2.63}, "O1": {"Vzz_1e21_V_per_m2": -0.5, "asymmetry": 0.0, "isotope": "17O", "quadrupole_coupling_size_MHz": 0.31, "highest_NQR_line_MHz": 0.093}, "O2": {"Vzz_1e21_V_per_m2": -10.8, "asymmetry": 0.23, "isotope": "17O", "quadrupole_coupling_size_MHz": 6.71, "highest_NQR_line_MHz": 1.99}}}, "ground_state": {"method": "r²SCAN", "program": "dft", "energy_above_hull_meV_per_atom": 5, "magnetic_order": "none"}, "run_times": {"this_property": ["r²SCAN single point with electric field gradients (52 atoms, 5×5×5 k-mesh): 20 s on 16 vCPUs (Intel Xeon)."]}}